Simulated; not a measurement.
{"formula": "Na2InMoF8", "space_group": "Cmmm", "property": "effective masses", "method": {"name": "r²SCAN+U without spin–orbit coupling or phonons, as the bare bands' conductivity masses, averaged over each edge's carriers at 300 K", "program": "The DFT code and BoltzTraP2 26.3.1"}, "notes": ["A carrier's mass is the harmonic mean over directions.", "The distance to the next band is the least at one k-point, among the states within 0.1 eV of the edge.", "A density-of-states mass is that of one band with both spins which would hold as many carriers.", "Spin–orbit coupling on its heavy atoms can change the masses markedly.", "The moments are held in their order, which a real crystal may have lost at 300 K. Another order, even of nearly the same energy, can halve or double a heavy mass.", "Values are capped at 50 mₑ. A heavier mass is only rough, and the interpolation's noise can make it far too light.", "These masses can depend strongly on the U, and with the same U two codes differed by a quarter in one of our tests. Real carriers in such a crystal may hop as small polarons, which are left out.", "The remaining notes are on the crystal's structure and ground state.", "The gap in r²SCAN+U may be too narrow, but a U on Mo or W can also open a gap in a crystal that is really a metal.", "r²SCAN+U can choose the wrong magnetic order, or give one to a crystal that really has none."], "caution": "Some of these results are doubtful; see the notes after them.", "values": {"electron_mass_mₑ": 0.77, "electron_masses_by_direction_mₑ": {"along c": 0.67, "along a": 0.79, "along b": 0.9}, "electron_density_of_states_mass_mₑ": 0.5, "effective_density_of_conduction_states_at_300_K_per_cm3": 8.9e+18, "conduction_bottom_at": "Γ", "distance_to_the_next_conduction_band_of_its_spin_eV": 1.63, "distance_to_the_conduction_bottom_of_the_other_spin_eV": 0.07, "hole_mass_mₑ": 16, "hole_masses_by_direction_mₑ": {"along a": 8.5, "along b": 17, "along c": "over 50"}, "hole_density_of_states_mass_mₑ": 10, "effective_density_of_valence_states_at_300_K_per_cm3": 8.2e+20, "valence_top_at": "Γ", "distance_to_the_next_valence_band_of_its_spin_eV": 0.0, "distance_to_the_valence_top_of_the_other_spin_eV": 2.92}, "structure": {"cell": {"a": 7.009, "b": 7.2, "c": 6.728}, "sites": [["Na", "4k", 0, 0, 0.2527], ["In", "2b", 0.5, 0, 0], ["Mo", "2c", 0.5, 0, 0.5], ["F", "4g", 0.2123, 0, 0], ["F", "4h", 0.211, 0, 0.5], ["F", "8n", 0, 0.32, 0.2533]], "relaxed_in": "r²SCAN+U (U = 2.7 eV on Mo)", "starting_structure": "a calculated one from the Alexandria database"}, "ground_state": {"method": "r²SCAN+U", "program": "dft", "energy_above_hull_meV_per_atom": 18, "magnetic_order": "ferromagnetic", "kind_of_order_is_decided_in_this_method": false}, "notes_on_the_results": {"notes": ["Holes, whose edge lies at Γ: 8.50 mₑ along a, 16.9 along b and 190 along c, with a harmonic mean of 16.5. Their density-of-states mass, that of one band with both spins which would hold as many carriers as all their valleys do, is 10.2 mₑ. At the edge's own wavevector, the next band of its spin lies 0.03 eV lower. Among the states within 0.1 eV of the edge, that vertical distance falls to zero. The other spin's edge lies about 2.92 eV lower.", "The remaining notes are on the crystal's structure and ground state.", "The magnetic order is undecided, since the lowest states are too close to rank with confidence."], "on_the_method": {"known_error": "We have no test on magnets or on bands as narrow as its holes', whose masses depend strongly on the functional and the U, and whose real carriers often hop as small polarons."}}, "run_times": {"this_property": ["r²SCAN+U single point with band energies, 5 runs (12 atoms, 256 k-points, spin-polarised): from 9 s (bands at 62 k-points) to 33 s (bands at 320 k-points) on 16 vCPUs, summing to 1.9 min.", "BoltzTraP2, band interpolation and Boltzmann transport (12 atoms, 4 bands, 198 irreducible k-points): 4 s on 4 vCPUs (AMD EPYC).", "Together these used 30 vCPU-minutes."]}}